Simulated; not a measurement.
{"formula": "Ba3LuRuIrO9", "space_group": "P6_3mc", "property": "orbital make-up of the electronic states", "method": {"name": "r²SCAN, with Löwdin's projections of the states", "program": "our DFT code", "known_error": "In our tests on 61 crystals, our DFT code and VASP agreed within 0.05 eV on a centre and 1 point on a share nine times in ten, but another choice of orbitals often changes a share by 10 to 60% of itself, and typically moves a centre by 0.1 eV, or by 0.3 for an early metal's d and 0.7 for a metal's p."}, "notes": ["Our DFT code projects the states on free atoms' orbitals, made orthogonal by Löwdin's method, and our own script averages over energy, so counts and shares are approximate.", "A shell's centre is the mean energy of the middle 80% of its filled states, over all its element's atoms, and its marks are the means around their 10% and 90% points. Its count includes its share of the bonds, so a formally empty shell has one too.", "What a shell has below the lowest energy that is counted, as in the 2s bands of N, O and F, is left out, so its count can be short.", "Energies are from the valence-band top, and states are counted down to −12 eV, or −17 for Ba 5p. A shell may have gaps between its marks, so its centre is a mean and needn't be a level. Weight in a distant band can pull a mark far out, and the centre too.", "The shares of the highest filled and the lowest empty state are means over any states that are degenerate with them. Those within 0.3 eV can differ, since a flatter band nearby can outweigh that state.", "The rest of the states lies in shells that aren't named, such as most elements' outer s, or in no orbital, as between the atoms. Most metals' empty p shells aren't projected on, so their neighbours' counts and shares take in part of that weight.", "The empty d shell of Ba is projected on for the shares, and not for the counts.", "The d shells of Ba and Lu are wide enough to take in part of the neighbours' states, so their weight in the filled states can be too high.", "r²SCAN puts Lu's filled 4f levels too high, so their centre is too shallow.", "The remaining notes are on the crystal's structure and ground state.", "The magnetic orders were compared without spin–orbit coupling, which is strong on Ru, and can change which is lowest.", "r²SCAN can choose the wrong magnetic order, or give one to a crystal that really has none."], "caution": "The crystal's structure or ground state is in some doubt; see the notes after the results.", "structure": {"cell": {"a": 5.856, "c": 14.414}, "sites": [["Ba", "2a", 0, 0, 0], ["Ba", "2b", "1/3", "2/3", 0.1552], ["Ba", "2b", "1/3", "2/3", 0.8394], ["Lu", "2a", 0, 0, 0.2485], ["Ru", "2b", "1/3", "2/3", 0.4123], ["Ir", "2b", "1/3", "2/3", 0.5859], ["O", "6c", 0.1755, 0.8245, 0.3376], ["O", "6c", 0.1749, 0.8251, 0.6655], ["O", "6c", 0.49, 0.51, 0.4977]], "relaxed_in": "r²SCAN", "starting_structure": "a calculated one from the Materials Project"}, "values": {"filled_shells": {"Ba 5p": {"electrons_per_atom": 5.9, "centre_eV": -12.12, "lower_mark_eV": -12.4, "upper_mark_eV": -11.2}, "Lu 5d": {"electrons_per_atom": 1.4, "centre_eV": -3.85, "lower_mark_eV": -6.2, "upper_mark_eV": -1.5}, "Lu 4f": {"electrons_per_atom": 14.0, "centre_eV": -2.9, "lower_mark_eV": -3.4, "upper_mark_eV": -2.3}, "Ru 4d": {"electrons_per_atom": 5.6, "centre_eV": -4.86, "lower_mark_eV": -6.9, "upper_mark_eV": -1.1}, "Ir 5d": {"electrons_per_atom": 6.6, "centre_eV": -3.86, "lower_mark_eV": -6.7, "upper_mark_eV": -0.2}, "O 2p": {"electrons_per_atom": 5.0, "centre_eV": -3.61, "lower_mark_eV": -6.2, "upper_mark_eV": -1.6}}, "shares_within_0.3_eV_of_the_valence_band_top_percent": {"Ir 5d": 48, "O 2p": 41, "Ru 4d": 5, "Ba 5d": 3, "Lu 5d": 1, "Lu 4f": 1, "the rest": 2}, "shares_within_0.3_eV_of_the_conduction_band_bottom_percent": {"Ru 4d": 40, "O 2p": 32, "Ir 5d": 21, "Ba 5d": 3, "Lu 5d": 1, "the rest": 2}, "shares_of_the_highest_filled_state_percent": {"Ir 5d": 49, "O 2p": 44, "Ru 4d": 3, "Ba 5d": 2, "the rest": 1}, "shares_of_the_lowest_empty_state_percent": {"Ir 5d": 41, "O 2p": 27, "Ru 4d": 23, "Lu 5d": 5, "Ba 5d": 1, "the rest": 2}}, "ground_state": {"method": "r²SCAN", "program": "our DFT code", "energy_above_hull_meV_per_atom": 2, "magnetic_order": "antiferromagnetic"}, "notes_on_the_results": {"notes": ["The highest energy at which Ba 5p holds most of the states is −11.84 eV, and the next band begins 4.55 eV above that.", "These states are calculated without spin–orbit coupling, which would split Ba 5p, Ir 5d and Lu 4f.", "The remaining notes are on the crystal's structure and ground state.", "The ground state's band edges weren't searched for again with spin–orbit coupling, so its gap with that may be too wide.", "Without a U, the gap in r²SCAN of a compound with moments on an open d shell can be several times too narrow."]}, "run_times": {"this_property": ["Our DFT code, r²SCAN single point with density of states, 2 runs (60 atoms, 45 k-points, 240-point k-mesh for the density of states, spin-polarised): 27 to 38 min each on 16 vCPUs (Intel Xeon).", "Of these, the runs added for the analysis of the shells (methods run: r²SCAN) used 10 vCPU-hours.", "Of these, the runs added for the analysis of the band edges (methods run: r²SCAN) used 7.2 vCPU-hours.", "A calculation may also rest on runs that weren't added for it."]}}